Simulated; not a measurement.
{"formula": "Y3Ni6Si2", "space_group": "Im-3m", "property": "plasma frequency and Fermi velocity", "method": {"name": "r²SCAN", "program": "The DFT code and BoltzTraP2 26.3.1", "known_error": "In our tests on 28 metals, its plasma frequencies missed the measured ones by 13% in the median and were mostly too high, most of all in the magnets Fe and FeSn, at 1.7 and 2.6 times the measured."}, "notes": ["BoltzTraP2 interpolated the bands from 1059 irreducible k-points. The sums over the Fermi surface are at 300 K, without spin–orbit coupling. The plasma frequency is Drude's, unscreened. All electrons are taken to have one mean free path λ, which isn't calculated. Correlations that make electrons heavier are left out."], "structure": {"cell": {"a": 8.73}, "sites": [["Y", "12e", 0.2877, 0, 0], ["Ni", "24h", 0, 0.3293, 0.3293], ["Si", "8c", 0.25, 0.25, 0.25]], "relaxed_in": "r²SCAN", "starting_structure": "a calculated one from the Materials Project"}, "values": {"plasma_frequency_eV": 1.38, "rms_fermi_velocity_1e5_m_per_s": 2.2, "resistivity_times_mean_free_path_1e-16_ohm_m2": 60.7}, "ground_state": {"method": "r²SCAN", "program": "dft", "energy_above_hull_meV_per_atom": 0, "magnetic_order": "none"}, "notes_on_the_results": {"notes": ["On their own k-mesh, these sums have 0.23 states per eV and atom at the Fermi level."]}, "run_times": {"this_property": ["r²SCAN single point with band energies, 12 runs (22 atoms, 6×6×6 k-mesh): from 8 s (bands at 16 k-points) to 97 s (bands at 530 k-points) on 16 vCPUs, summing to 9.5 min.", "BoltzTraP2, band interpolation and Boltzmann transport, 6 runs (22 atoms): from 5 s (13 bands, 16 irreducible k-points) to 28 s (13 bands, 1,059 irreducible k-points) on 4 vCPUs (AMD EPYC), summing to 60 s.", "Together these used 2.6 vCPU-hours."]}}